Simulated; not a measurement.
{"formula": "Ba3Bi2TeO9", "space_group": "P-3c1", "property": "relaxed structure and ground state", "method": {"name": "SCAN", "program": "VASP 6.6.1", "in_general": "The crystal is relaxed with density functional theory in VASP, a plane-wave PAW code, using SCAN, a meta-GGA functional, with spin. DFT starts from a learned potential's guess (PET-MAD or PET-OMat) where that lies near the starting structure, and from the starting structure too where the guess goes far. A few collinear magnetic orders are tried wherever a moment survives, and the relaxation keeps the starting symmetry unless such an order lowers it. All this is at 0 K, for perfectly ordered crystals, without zero-point energy, spin–orbit coupling, a Hubbard U or long-range dispersion forces. VASP gives the energies, forces and stresses, and our own optimiser moves the atoms and the cell, with the stress corrected for the finite cutoff.", "caveats": ["Spin–orbit coupling, which is left out, may narrow this gap. In our tests on 266 insulators with bismuth, pooled over methods from PBE and r²SCAN to hybrids and G₀W₀, it took 0.45 eV off the gap in the median, and up to 1.7."]}, "structure": {"cell": {"a": 6.208, "c": 14.782}, "sites": [["Ba", "2a", 0, 0, 0.25], ["Ba", "4d", "1/3", "2/3", 0.0814], ["Bi", "4d", "1/3", "2/3", 0.3327], ["Te", "2b", 0, 0, 0], ["O", "6f", 0.4444, 0, 0.25], ["O", "12g", 0.0725, 0.2848, 0.9247]], "relaxed_in": "SCAN", "starting_structure": "a measured one from the Crystallography Open Database", "before_relaxation": {"space_group": "P-3c1", "cell": {"a": 6.183, "c": 14.864}, "sites": [["Ba", "2a", 0, 0, 0.25], ["Ba", "4d", "1/3", "2/3", 0.081], ["Bi", "4d", "1/3", "2/3", 0.3314], ["Te", "2b", 0, 0, 0], ["O", "6f", 0.4543, 0, 0.25], ["O", "12g", 0.0866, 0.2882, 0.926]]}}, "values": {"volume_Å3_per_atom": 16.44, "density_g_per_cm3": 7.42, "formation_energy_eV_per_atom": -2.07, "band_gap_eV": 2.56, "least_direct_gap_eV": 2.69, "magnetic_order": "none"}, "measured": ["Measured at an unlisted temperature: a = 6.183 Å and c = 14.864 Å (Park and Woodward, International Journal of Inorganic Materials 2, 153, 2000; COD 1521722). The relaxed volume is 0.2% larger. In the measured cell, the relaxed fractional coordinates put every atom within 0.09 Å of its measured place."], "notes_on_the_results": {"notes": ["Relaxed Ba₃Bi₂TeO₉: space group P-3c1, 30 atoms in the primitive cell, 16.44 Å³ per atom, 7.42 g/cm³", "Neighbours: Ba1 has 12 O (3 at 2.76, 6 at 3.03 and 3 at 3.45 Å) [distorted BaO₁₂ cuboctahedron]. Ba2 has 9 O (3 at 2.68, 3 at 3.09 and 3 at 3.12 Å) [3 more O at 3.55 Å]. Bi has 6 O (3 at 2.20 and 3 at 2.50 Å). Te has 6 O at 1.94 Å [TeO₆ octahedron]. O1 has 2 Bi at 2.20 Å (162° apart) and 4 Ba (1 at 2.76, 2 at 3.09 and 1 at 3.45 Å). O2 has 1 Te at 1.94 Å, 1 Bi at 2.50 Å and 3 Ba (1 at 2.68, 1 at 3.03 and 1 at 3.12 Å). The shortest Ba–Bi distance is 3.68 Å and Ba–Te 3.70 Å.", "Formation energy: −2.070 eV per atom, from bcc Ba (space group Im-3m), rhombohedral Bi (space group R-3m), trigonal Te (space group P3_121) and O₂ molecules.", "Magnetism: no moments survive from a start with parallel spins.", "Band gap (SCAN): 2.56 eV, indirect, from a point near k = (0.01, 0.25, 0.17) to Γ. The least direct gap is 2.69 eV, at a point near k = (0.01, 0.29, 0.26). Spin–orbit coupling, which is left out, may narrow this gap. In our tests on 266 insulators with bismuth, pooled over methods from PBE and r²SCAN to hybrids and G₀W₀, it took 0.45 eV off the gap in the median, and up to 1.7. Here k is in the reciprocal axes of the conventional cell."]}, "run_times": {"this_calculation": ["VASP, SCAN single point (30 atoms, 9 k-points, spin-polarised, light settings): 9.9 min on 4 vCPUs (Intel Xeon).", "VASP, SCAN single point (30 atoms, 50 k-points): 6.8 min on 16 vCPUs (AMD EPYC).", "The learned potential PET-OMat, finite-difference Hessian to precondition DFT's relaxation (30 atoms): 19 s on 4 vCPUs (AMD EPYC).", "VASP, SCAN relaxation (30 atoms, 9 k-points, 5 steps): 8.7 min on 16 vCPUs (AMD EPYC).", "VASP, SCAN single point with band energies (30 atoms, 36 k-points, bands at 149 k-points): 35 min on 16 vCPUs (Intel Xeon).", "Together these used 14 vCPU-hours."]}}